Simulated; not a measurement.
{"formula": "Ti2ON2", "space_group": "P1", "property": "Bader charges", "method": {"name": "r²SCAN, with Bader's analysis of the density", "program": "our DFT code", "known_error": "In our tests on over 100 crystals, our DFT code's and VASP's mean charges of an element differed by 0.01 e in the median, and by about 0.3 e at most, in perchlorates, where our DFT code's match a calculation with all the electrons."}, "notes": ["Sites are numbered by element in the order of the structure's list, and are given only where an element's atoms differ by 0.05 e or more.", "A Bader charge is not an oxidation state: in a salt it's usually smaller, and in an alloy it also counts how the atoms share the space.", "Our own script averages the atoms' charges, and gives any maximum of the density on a bond between two like atoms of a non-metal or metalloid to those atoms.", "The remaining notes are on the crystal's structure and ground state.", "The gap in r²SCAN is typically 20 to 30% too narrow, by our tests."], "values": {"mean_charges_e": {"Ti": 2.16, "O": -1.29, "N": -1.52}, "charges_of_unlike_sites_e": {"Ti1": 2.17, "Ti2": 2.13, "Ti3": 2.13, "Ti4": 2.11, "Ti5": 2.13, "Ti6": 2.2, "Ti7": 2.18, "Ti8": 2.18, "Ti9": 2.19, "Ti10": 2.16, "Ti11": 2.16, "Ti12": 2.17, "Ti13": 2.14, "Ti14": 2.2, "Ti15": 2.17, "Ti16": 2.16}, "mean_basin_volumes_Å3": {"Ti": 7.4, "O": 12.0, "N": 12.8}}, "structure": {"cell": {"a": 8.148, "b": 8.153, "c": 8.175, "alpha": 109.46, "beta": 109.44, "gamma": 109.37}, "sites": [["Ti", "1a", 0, 0, 0], ["Ti", "1a", 0.0002, 0.5174, 0.5075], ["Ti", "1a", 0.0313, 0.8027, 0.2447], ["Ti", "1a", 0.1999, 0.2565, 0.4529], ["Ti", "1a", 0.236, 0.9663, 0.7018], ["Ti", "1a", 0.2427, 0.4586, 0.2041], ["Ti", "1a", 0.2826, 0.7539, 0.0333], ["Ti", "1a", 0.4426, 0.7062, 0.7333], ["Ti", "1a", 0.4898, 0.0177, 0.4941], ["Ti", "1a", 0.4885, 0.4938, 0.9814], ["Ti", "1a", 0.5309, 0.2908, 0.2468], ["Ti", "1a", 0.7024, 0.2672, 0.9567], ["Ti", "1a", 0.7418, 0.5409, 0.7852], ["Ti", "1a", 0.7529, 0.0532, 0.2951], ["Ti", "1a", 0.7929, 0.7542, 0.5335], ["Ti", "1a", 0.96, 0.2215, 0.7483], ["O", "1a", 0.2614, 0.733, 0.2711], ["O", "1a", 0.5022, 0.9614, 0.7259], ["O", "1a", 0.5305, 0.5592, 0.2718], ["O", "1a", 0.5416, 0.7801, 0.036], ["O", "1a", 0.7166, 0.7829, 0.7631], ["O", "1a", 0.7145, 0.9499, 0.479], ["O", "1a", 0.7679, 0.2658, 0.2167], ["O", "1a", 0.9531, 0.2447, 0.0102], ["N", "1a", 0.0347, 0.7734, 0.9869], ["N", "1a", 0.0367, 0.0146, 0.7668], ["N", "1a", 0.2169, 0.4676, 0.9497], ["N", "1a", 0.2203, 0.7388, 0.7692], ["N", "1a", 0.2309, 0.52, 0.4547], ["N", "1a", 0.2649, 0.2314, 0.224], ["N", "1a", 0.2702, 0.0548, 0.5042], ["N", "1a", 0.4473, 0.2327, 0.957], ["N", "1a", 0.4538, 0.4597, 0.7233], ["N", "1a", 0.487, 0.0464, 0.263], ["N", "1a", 0.726, 0.276, 0.7203], ["N", "1a", 0.7543, 0.497, 0.5312], ["N", "1a", 0.7677, 0.5426, 0.0457], ["N", "1a", 0.9384, 0.9932, 0.2169], ["N", "1a", 0.9793, 0.7305, 0.4439], ["N", "1a", 0.9977, 0.2768, 0.5412]], "relaxed_in": "r²SCAN", "starting_structure": "a calculated one from the Materials Project"}, "ground_state": {"method": "r²SCAN", "program": "our DFT code", "energy_above_hull_meV_per_atom": 63, "magnetic_order": "none"}, "run_times": {"this_property": ["Our DFT code, r²SCAN single point with Bader charges (40 atoms, 96 k-points): 33 s on 16 vCPUs (AMD EPYC)."]}}